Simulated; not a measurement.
{"formula": "CdIn2O4", "space_group": "Fd-3m", "property": "relaxed structure and ground state", "method": {"name": "vdW-DF-cx", "program": "VASP 6.6.1", "in_general": "The crystal is relaxed with density functional theory in VASP, a plane-wave PAW code, using vdW-DF-cx, a nonlocal van der Waals functional, with spin. DFT starts from a learned potential's guess (PET-MAD or PET-OMat) where that lies near the starting structure, and from the starting structure too where the guess goes far. A few collinear magnetic orders are tried wherever a moment survives, and the relaxation keeps the starting symmetry unless such an order lowers it. All this is at 0 K, for perfectly ordered crystals, without zero-point energy, spin–orbit coupling or a Hubbard U. VASP gives the energies, forces and stresses, and our own optimiser moves the atoms and the cell, with the stress corrected for the finite cutoff.", "caveats": ["It is calculated as a normal spinel, with all the Cd on the tetrahedral sites. Real samples can be partly inverted."]}, "values": {"volume_Å3_per_atom": 13.94, "density_g_per_cm3": 6.91, "formation_energy_eV_per_atom": -1.539, "band_gap_eV": 1.01, "least_direct_gap_eV": 1.07, "magnetic_order": "none"}, "structure": {"origin_choice": 2, "cell": {"a": 9.208}, "sites": [["Cd", "8a", 0.125, 0.125, 0.125], ["In", "16d", 0.5, 0.5, 0.5], ["O", "32e", 0.2627, 0.2627, 0.2627]], "relaxed_in": "vdW-DF-cx", "starting_structure": "a measured one from the Crystallography Open Database", "before_relaxation": {"space_group": "Fd-3m", "origin_choice": 2, "cell": {"a": 9.166}, "sites": [["Cd", "8a", 0.125, 0.125, 0.125], ["In", "16d", 0.5, 0.5, 0.5], ["O", "32e", 0.26, 0.26, 0.26]]}}, "measured": ["Measured at an unlisted temperature: a = 9.166 Å (Zeitschrift für Kristallographie 140, 410, 1974; COD 8104161). The relaxed volume is 1.4% larger. In the measured cell, the relaxed fractional coordinates put every atom within 0.05 Å of its measured place."], "notes_on_the_results": {"notes": ["Relaxed CdIn₂O₄: space group Fd-3m, 14 atoms in the primitive cell, 13.94 Å³ per atom, 6.91 g/cm³", "Neighbours: Cd has 4 O at 2.20 Å [CdO₄ tetrahedron]. In has 6 O at 2.19 Å [InO₆ octahedron, angles 84 to 96°]. O has 3 In at 2.19 Å and 1 Cd at 2.20 Å. The shortest In–In distance is 3.26 Å, Cd–In 3.82 Å and Cd–Cd 3.99 Å.", "Formation energy: −1.539 eV per atom, from hcp Cd (space group P6_3/mmc), tetragonal In (space group I4/mmm) and O₂ molecules.", "Magnetism: no moments survive from a start with parallel spins.", "Band gap (vdW-DF-cx): 1.01 eV, indirect, from L to Γ. The least direct gap is 1.07 eV, at Γ."]}, "run_times": {"this_calculation": ["VASP, vdW-DF-cx single point, 2 runs (14 atoms): 56 s (3×3×3 k-mesh, spin-polarised, light settings) and 73 s (5×5×5 k-mesh) on 16 vCPUs (Intel Xeon).", "The learned potential PET-OMat, finite-difference Hessian to precondition DFT's relaxation (14 atoms): 13 s on 4 vCPUs (AMD EPYC).", "VASP, vdW-DF-cx relaxation (14 atoms, 4×4×4 k-mesh, 3 steps): 3.1 min on 16 vCPUs (Intel Xeon).", "VASP, vdW-DF-cx single point with band energies (14 atoms, 4×4×4 k-mesh, bands at 49 k-points): 2.5 min on 16 vCPUs (Intel Xeon).", "Together these used 2.1 vCPU-hours."]}}